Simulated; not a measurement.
{"formula": "Ca5In", "space_group": "P4/mmm", "property": "optical response and colour of a metal", "method": {"name": "r²SCAN", "program": "dft", "known_error": "In our tests on 21 metals, its reflectance near 633 nm missed the measured one by 4 percentage points in the median, but by 19 to 28 in copper, TiN and AuAl₂, and in an earlier test by 38 in VN."}, "notes": ["The spectrum is that of independent particles, without local fields or spin–orbit coupling. The free electrons' damping isn't calculated, but taken as 0.1 eV. The transitions between bands are smeared by 0.1 eV, and their lifetimes, which would smooth peaks and dips, are left out.", "A reflectance is a flat surface's at normal incidence, and the colour is that of its mirror reflection in daylight. They and ε are means over polarisations. The film is free-standing and has that mean ε, and the sunlight is AM1.5G. The sphere is far smaller than the wavelength, and a value for a range is a mean over photon energy. The dip is the lowest clear local minimum from 390 to 750 nm, and its place is only rough.", "The lowest plasmon is taken as the first energy at which ε₁ rises through zero with an ε₂ under 2, or under 5 if that zero is sharp. The strongest peak of energy loss can lie far higher. Over 8 eV ε₁ often grazes zero, so the plasmon can be many eV wide, and another zero could have counted. Its energy hasn't been tested against measurement."], "values": {"unscreened_plasma_energy_of_free_electrons_eV": 3.52, "least_unscreened_plasma_energy_over_polarisations_eV": 3.35, "polarisation_of_plasmon_and_onset": "none, as they are those of the mean ε", "lowest_plasmon_eV": 9.24, "interband_onset_eV": null, "reflectance_percent": {"450 nm": 46, "550 nm": 69, "633 nm": 75, "650 nm": 76}, "permittivity_at_633_nm": {"ε1": -8.6, "ε2": 4.5}, "dip_in_reflectance": {"wavelength_nm": 400, "reflectance_percent": 39}, "interband_ε2": {"0.5 eV": 120, "0.75 eV": 37, "1 eV": 20, "1.25 eV": 13, "1.5 eV": 7.1, "2 eV": 4.1, "3 eV": 3.4, "5 eV": 3.0}, "plasmonic_quality_−ε1/ε2_at_633_nm": 1.9, "colour_CIELAB": {"L*": 87, "a*": -3, "b*": 19, "C*": 19}, "sunlight_absorbed_by_an_opaque_piece_percent": 27, "daylight_through_a_10_nm_film_percent": 62, "width_of_hyperbolic_range_eV": 0.0, "absorption_of_a_small_sphere_in_water_um2_per_um3": {"400 to 700 nm": 60, "700 to 1350 nm": 5.0}, "mean_interband_ε2_from_800_to_2500_nm": 30}, "structure": {"cell": {"a": 3.925, "c": 14.827}, "sites": [["Ca", "1a", 0, 0, 0], ["Ca", "2g", 0, 0, 0.3765], ["Ca", "2h", 0.5, 0.5, 0.186], ["In", "1d", 0.5, 0.5, 0.5]], "relaxed_in": "r²SCAN", "starting_structure": "a calculated one from the Alexandria database"}, "ground_state": {"method": "r²SCAN", "program": "dft", "energy_above_hull_meV_per_atom": 59, "magnetic_order": "none"}, "notes_on_the_results": {"notes": ["The free electrons' plasma energy is 3.52 eV (3.6 across c and 3.3 along c). The mean ε₁ first rises through zero at 4.59 eV, but with an ε₂ of 2.3 that is too damped to count as a plasmon. With such a loss a zero counts only if its width is under a fifth of its energy, and this one's width is 1.93 eV. The lowest zero that is sharp, or has little loss, is the plasmon at 9.24 eV. By axis, the lowest plasmons are: none under 8 eV (a zero at 4.72 eV is too damped) across c and 4.27 eV along c.", "Up to 8 eV, the mean ε₂ of the transitions between bands has local peaks of 3.8 at 3.2 eV and 3.7 at 5.2 eV. It is already over 1 at 0.3 eV, the lowest energy that is looked at, so no onset is given. A clear window, in which it stays under 1 just above the plasmon, is looked for only where the plasmon lies under 5 eV.", "At 633 nm, by axis, ε is −9.5 + 4.2i across c and −6.6 + 5.0i along c. Depending on the polarisation, it reflects 79% across c and 67% along c, a contrast of 12 points.", "Between 0.5 and 5 eV, a small sphere of it in water absorbs with its most prominent peak at 2.60 eV, where its cross-section for each volume is 101 μm² per μm³ and ε is −3.4 + 2.7i for the polarisation that absorbs most. The sphere's plasmon needs ε₁ near −3.5 and a small ε₂.", "From 4.27 eV to 4.72 eV, ε₁ is negative for one polarisation and positive for another, and that is the widest of several such stretches. But to count as hyperbolic it has to be larger in size than ε₂ in both, and no such range is 0.05 eV wide. Within that stretch it comes nearest at 4.52 eV, where ε is −0.48 + 2.4i across c and 0.45 + 2.2i along c."]}, "run_times": {"this_property": ["r²SCAN single point with independent-particle optics (6 atoms, 256 k-points, 128-point k-mesh for the optics, 119 bands, k·p interpolation between the k-points): 63 s on 4 vCPUs (AMD EPYC)."]}}